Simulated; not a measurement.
{"formula": "Rb2AcPuTe4", "space_group": "P2/m", "property": "magnetic ordering temperature, exchange couplings and magnons", "method": {"name": "r²SCAN+rVV10 fit to collinear orders' energies, with a classical Monte Carlo", "program": "The DFT code and UppASD 6.0.2", "known_error": "Our tests had too few crystals with such spins to give its error."}, "notes": ["The couplings are from the energies of collinear orders, with the relaxed crystal held. 12 runs were made, in cells of up to 16 atoms. The k-meshes have 27 to 36 points.", "The Curie–Weiss temperature is much rougher than an ordering temperature, and can have the wrong sign where couplings compete.", "With the same couplings, quantum spins S would have mean-field and Curie–Weiss temperatures (S + 1)/S times as large as these classical ones.", "The remaining notes are on the crystal's structure and ground state.", "A partly filled 5f shell has several states in r²SCAN, and a calculation can end in one that is up to 0.1 eV per atom above the lowest, with another gap and another ranking of the magnetic orders.", "Spin–orbit coupling, which is left out, splits the 5f bands of plutonium, and may change the band gap markedly.", "With moments on an open 5f shell, the gap in r²SCAN+rVV10 was typically one to two thirds of HSE06's in our tests, both without spin–orbit coupling, which may narrow them.", "r²SCAN+rVV10 can choose the wrong magnetic order, or give one to a crystal that really has none."], "caution": "Some of these results are doubtful; see the notes after them.", "structure": {"cell": {"a": 8.169, "b": 4.759, "c": 8.845, "beta": 108.15}, "sites": [["Rb", "1a", 0, 0, 0], ["Rb", "1e", 0.5, 0.5, 0], ["Ac", "1f", 0, 0.5, 0.5], ["Pu", "1g", 0.5, 0, 0.5], ["Te", "2m", 0.2501, 0, 0.714], ["Te", "2n", 0.2771, 0.5, 0.2939]], "relaxed_in": "r²SCAN+rVV10", "starting_structure": "a calculated one from the Alexandria database"}, "values": {"neel_temperature_K": null}, "ground_state": {"method": "r²SCAN+rVV10", "program": "dft", "energy_above_hull_meV_per_atom": 7, "magnetic_order": "antiferromagnetic"}, "notes_on_the_results": {"notes": ["The fit is too poor for any of the figures below to be given as a value. Such a misfit comes from couplings of more than two spins, from orbitals that are filled differently in different orders, or from longer couplings than could be fitted.", "They are fitted to E = −Σ J e·e over pairs of unit vectors, so a positive J favours parallel spins. There are 3 couplings, out to 8.8 Å, which take in those of longer bonds. Of the couplings, 2 are too small to tell from none, and taken as none. The fit misses the energies by 2.0 meV per spin, where those energies span 5.9 meV per spin. The spins are Pu 5.0 μB, by the orders' net moments. Spin–orbit coupling is left out, and the functional describes the f moments of Pu badly, so what follows may be far from the truth.", "The chief couplings in meV, each with the first atom's number of such neighbours: Pu–Pu −0.56 (2 at 8.17 Å).", "All of one atom's couplings add up to: Pu −1.11 meV.", "Cooled in UppASD, the model ends in a spiral or canted state, 1.1 meV per spin below this order. In that state the Pu–Pu pairs at 8.17 Å that are parallel in this order have a mean cosine of −1.00. The gain is under twice what the fit misses its own energies by, so it doesn't show which state is really lower.", "In a classical Monte Carlo (UppASD) it is disordered even at a twenty-fifth of the 4.3 K of mean field, so no ordering temperature or magnons are given. Its couplings of over a twentieth of the strongest join the spins only into chains. The Curie–Weiss temperature is −4.3 K for these classical spins.", "The remaining notes are on the crystal's structure and ground state.", "The ground state's moments on plutonium are the spins alone, without the orbital moments that spin–orbit coupling brings. The real moments on plutonium, and their order, may be quite different, or they may vanish."]}, "run_times": {"this_property": ["r²SCAN+rVV10 single point, 12 runs (16 atoms, spin-polarised): from 36 s to 2.6 min (both of those: 36 k-points) on 16 vCPUs, summing to 23 min.", "UppASD, classical Heisenberg Monte Carlo temperature scan with the model's ground state (2 spins and 2 couplings per cell, supercells of some thousands of spins): 12 s on 16 vCPUs (AMD EPYC).", "Together these used 6.2 vCPU-hours."]}}